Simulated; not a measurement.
{"formula": "Ti3Ni2Rh", "space_group": "P4/mmm", "property": "orbital make-up of the electronic states", "method": {"name": "r²SCAN, with Löwdin's projections of the states", "program": "our DFT code", "known_error": "In our tests on 61 crystals, our DFT code and VASP agreed within 0.05 eV on a centre and 1 point on a share nine times in ten, but another choice of orbitals often changes a share by 10 to 60% of itself, and typically moves a centre by 0.1 eV, or by 0.3 for an early metal's d and 0.7 for a metal's p."}, "notes": ["Our DFT code projects the states on free atoms' orbitals, made orthogonal by Löwdin's method, and our own script averages over energy, so counts and shares are approximate.", "A shell's centre is the mean energy of the middle 80% of its filled states, over all its element's atoms, and its marks are the means around their 10% and 90% points. Its count includes its share of the bonds, so a formally empty shell has one too.", "Energies are from the Fermi level, and states are counted down to −12 eV, or −17 for Ti 3d. A shell may have gaps between its marks, so its centre is a mean and needn't be a level. Weight in a distant band can pull a mark far out, and the centre too.", "Densities of states are of both spins, and are converged to about 5%, except beside narrow peaks and in dips. Those at the Fermi level are averaged over about 0.1 eV, so beside a steep edge they take in its tail.", "The rest of the states lies in shells that aren't named, such as most elements' outer s, or in no orbital, as between the atoms. Most metals' empty p shells aren't projected on, so their neighbours' counts and shares take in part of that weight.", "The remaining notes are on the crystal's structure and ground state.", "r²SCAN can give a metal moments that are too large, or that the real one lacks, and can choose the wrong order."], "caution": "The crystal's structure or ground state is in some doubt; see the notes after the results.", "values": {"filled_shells": {"Ti 3d": {"electrons_per_atom": 2.9, "centre_eV": -2.44, "lower_mark_eV": -4.6, "upper_mark_eV": -0.3}, "Ni 3d": {"electrons_per_atom": 8.8, "centre_eV": -2.51, "lower_mark_eV": -3.6, "upper_mark_eV": -1.1}, "Rh 4d": {"electrons_per_atom": 8.3, "centre_eV": -3.7, "lower_mark_eV": -5.1, "upper_mark_eV": -2.0}}, "states_at_the_fermi_level_per_eV_per_atom": 0.85, "mean_states_per_eV_per_atom_in_ranges_from_the_fermi_level": {"−1.5 to 0 eV": 0.67, "−0.3 to 0 eV": 0.81, "0 to 0.3 eV": 1.17, "0 to 1.5 eV": 1.45}, "shares_at_the_fermi_level_percent": {"Ti 3d": 58, "Ni 3d": 21, "Rh 4d": 10, "the rest": 11}, "states_at_the_fermi_level_per_eV_per_atom_of_its_element": {"Ti 3d": 0.99, "Ni 3d": 0.54, "Rh 4d": 0.49}}, "structure": {"cell": {"a": 2.994, "c": 9.31}, "sites": [["Ti", "1a", 0, 0, 0], ["Ti", "2g", 0, 0, 0.3244], ["Ni", "2h", 0.5, 0.5, 0.1813], ["Rh", "1d", 0.5, 0.5, 0.5]], "relaxed_in": "r²SCAN", "starting_structure": "a calculated one from the Alexandria database"}, "ground_state": {"method": "r²SCAN", "program": "our DFT code", "energy_above_hull_meV_per_atom": 66, "magnetic_order": "ferromagnetic", "kind_of_order_is_decided_in_this_method": false}, "notes_on_the_results": {"notes": ["Within 1.5 eV of the Fermi level the density of states, per eV and atom and averaged over about 0.1 eV, is highest (1.80) at +0.65 eV. Within 1.5 eV of the Fermi level it is lowest (0.29) at −1.30 eV.", "The remaining notes are on the crystal's structure and ground state.", "The magnetic order is undecided, since the lowest states are too close to rank with confidence."]}, "run_times": {"this_property": ["Our DFT code, r²SCAN single point with density of states, 2 runs (6 atoms, 3,388-point k-mesh for the density of states, spin-polarised): 36 s (576 k-points) and 97 s (1,944 k-points) on 16 vCPUs (Intel Xeon)."]}}